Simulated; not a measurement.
{"formula": "La3AuS6", "space_group": "P-1", "property": "orbital make-up of the electronic states", "method": {"name": "r²SCAN+rVV10, with Löwdin's projections of the states", "program": "our DFT code", "known_error": "In our tests on 61 crystals, our DFT code and VASP agreed within 0.05 eV on a centre and 1 point on a share nine times in ten, but another choice of orbitals often changes a share by 10 to 60% of itself, and typically moves a centre by 0.1 eV, or by 0.3 for an early metal's d and 0.7 for a metal's p."}, "notes": ["Our DFT code projects the states on free atoms' orbitals, made orthogonal by Löwdin's method, and our own script averages over energy, so counts and shares are approximate.", "A shell's centre is the mean energy of the middle 80% of its filled states, over all its element's atoms, and its marks are the means around their 10% and 90% points. Its count includes its share of the bonds, so a formally empty shell has one too.", "Energies are from the valence-band top, and states are counted down to −12 eV, or −17 for La 5d and S 3p. A shell may have gaps between its marks, so its centre is a mean and needn't be a level. Weight in a distant band can pull a mark far out, and the centre too.", "The shares of the highest filled and the lowest empty state are means over any states that are degenerate with them. Those within 0.3 eV can differ, since a flatter band nearby can outweigh that state.", "The rest of the states lies in shells that aren't named, such as most elements' outer s, or in no orbital, as between the atoms. Most metals' empty p shells aren't projected on, so their neighbours' counts and shares take in part of that weight.", "The d shell of La is wide enough to take in part of the neighbours' states, so its weight in the filled states can be too high.", "The f shell of La is empty in the free atom, so its count is mixed in from other states, and its weight in the filled states depends much on the projection.", "r²SCAN puts the empty f levels of La too low, so their share of the lowest empty states can be too high.", "These states are calculated without spin–orbit coupling, which would split Au 5d.", "The remaining notes are on the crystal's structure and ground state.", "The gap in r²SCAN+rVV10 is typically 20 to 30% too narrow, by our tests."], "structure": {"cell": {"a": 4.56, "b": 6.852, "c": 8.457, "alpha": 92.13, "beta": 103.13, "gamma": 95.32}, "sites": [["La", "1a", 0, 0, 0], ["La", "2i", 0.3675, 0.4611, 0.7233], ["Au", "1b", 0, 0, 0.5], ["S", "2i", 0.1406, 0.2913, 0.3771], ["S", "2i", 0.1724, 0.8114, 0.307], ["S", "2i", 0.4633, 0.7421, 0.9856]], "relaxed_in": "r²SCAN+rVV10", "starting_structure": "a calculated one from the Open Quantum Materials Database"}, "values": {"filled_shells": {"La 5d": {"electrons_per_atom": 1.7, "centre_eV": null, "lower_mark_eV": null, "upper_mark_eV": -0.8}, "La 4f": {"electrons_per_atom": 0.2, "centre_eV": -1.06, "lower_mark_eV": -4.4, "upper_mark_eV": -0.2}, "Au 5d": {"electrons_per_atom": 9.3, "centre_eV": -4.42, "lower_mark_eV": -5.6, "upper_mark_eV": -2.1}, "S 3p": {"electrons_per_atom": 4.7, "centre_eV": -1.73, "lower_mark_eV": -4.2, "upper_mark_eV": -0.4}}, "shares_within_0.3_eV_of_the_valence_band_top_percent": {"S 3p": 86, "La 5d": 5, "La 4f": 4, "Au 5d": 2, "the rest": 3}, "shares_within_0.3_eV_of_the_conduction_band_bottom_percent": {"S 3p": 51, "Au 5d": 21, "La 5d": 14, "La 4f": 4, "the rest": 10}, "shares_of_the_highest_filled_state_percent": {"S 3p": 85, "La 4f": 7, "La 5d": 5, "Au 5d": 1, "the rest": 2}, "shares_of_the_lowest_empty_state_percent": {"S 3p": 46, "Au 5d": 21, "La 5d": 19, "La 4f": 4, "the rest": 10}}, "ground_state": {"method": "r²SCAN+rVV10", "program": "our DFT code", "energy_above_hull_meV_per_atom": 112, "magnetic_order": "none"}, "notes_on_the_results": {"notes": ["Part of La 5d lies far down, among the s bands, which pull its lower mark down to −11.5 eV, and can pull its centre too, which comes out at −3.17 eV, so neither is given as a value."]}, "run_times": {"this_property": ["Our DFT code, r²SCAN+rVV10 single point with density of states (10 atoms, 72 k-points, 728-point k-mesh for the density of states): 34 s on 16 vCPUs (AMD EPYC)."]}}